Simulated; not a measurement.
{"formula": "Na2Ta4O11", "space_group": "R-3c", "property": "electric field gradients and quadrupole couplings", "method": {"name": "r²SCAN", "program": "dft", "known_error": "In our tests on 74 crystals, 83 quadrupole couplings of various elements lay typically 10% from the measured ones, and within 25% four times in five, though small ones can be far off."}, "notes": ["The gradients are for atoms at rest. Vzz is the tensor's principal value of largest size. A coupling is the size of eQVzz/h, for the isotope's tabulated quadrupole moment Q (Stone, IAEA, INDC(NDS)-0833, 2021). A site's number counts its element's sites in the structure's order.", "Spin–orbit coupling is left out, which can move the gradients at and beside Ta. In our tests it moved some heavy elements' by next to nothing, and Bi's in Bi₂Se₃ by over half.", "The remaining notes are on the crystal's structure and ground state.", "In a wide-gap oxide of Ti, V, Nb, Ta, Mo or W, the gap in r²SCAN is typically 0 to 15% below the measured edge of absorption, by our tests.", "With spin–orbit coupling a gap in r²SCAN is usually too narrow, so it needn't be nearer the real one than the gap without."], "caution": "The crystal's structure or ground state is in some doubt; see the notes after the results.", "values": {"sites": {"Na": {"Vzz_1e21_V_per_m2": 0.41, "asymmetry": 0.0, "Vzz_axis": "along c (towards a neighbouring O)", "isotope": "23Na", "quadrupole_coupling_size_MHz": 1.04, "highest_NQR_line_MHz": 0.519}, "Ta1": {"Vzz_1e21_V_per_m2": 2.82, "asymmetry": 0.0, "isotope": "181Ta", "quadrupole_coupling_size_MHz": 216, "highest_NQR_line_MHz": 46.4}, "Ta2": {"Vzz_1e21_V_per_m2": 33.7, "asymmetry": 0.3, "isotope": "181Ta", "quadrupole_coupling_size_MHz": 2583, "highest_NQR_line_MHz": 549}, "O1": {"Vzz_1e21_V_per_m2": -2.05, "asymmetry": 0.0, "isotope": "17O", "quadrupole_coupling_size_MHz": 1.27, "highest_NQR_line_MHz": 0.381}, "O2": {"Vzz_1e21_V_per_m2": 2.78, "asymmetry": 0.64, "isotope": "17O", "quadrupole_coupling_size_MHz": 1.72, "highest_NQR_line_MHz": 0.483}, "O3": {"Vzz_1e21_V_per_m2": -1.89, "asymmetry": 0.17, "isotope": "17O", "quadrupole_coupling_size_MHz": 1.17, "highest_NQR_line_MHz": 0.349}}}, "structure": {"cell": {"a": 6.212, "c": 36.685}, "sites": [["Na", "12c", 0, 0, 0.1655], ["Ta", "6b", 0, 0, 0], ["Ta", "18e", 0.3633, 0, 0.25], ["O", "12c", 0, 0, 0.0939], ["O", "18e", 0.752, 0, 0.25], ["O", "36f", 0.0319, 0.2775, 0.5307]], "relaxed_in": "r²SCAN", "starting_structure": "a measured one from the Crystallography Open Database"}, "ground_state": {"method": "r²SCAN", "program": "dft", "energy_above_hull_meV_per_atom": 0, "magnetic_order": "none"}, "notes_on_the_results": {"notes": ["The remaining notes are on the crystal's structure and ground state.", "The ground state's band edges weren't searched for again with spin–orbit coupling, so its gap with that may be too wide."]}, "run_times": {"this_property": ["r²SCAN single point with electric field gradients (34 atoms, 100 k-points): 10 s on 16 vCPUs (Intel Xeon)."]}}